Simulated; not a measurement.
{"material": "amorphous SiO₂/largely crystalline HfO₂ with an oxide layer of Ho", "family": "dipole layers between amorphous silica and largely crystalline hafnia", "design": {"dopant": "Ho", "codopant": null, "share": 50}, "added_cations_1e14_per_cm2": {"Ho": 7.26}, "method": "Learned potentials made this structure. NEP89 quenched the two films, and PET-MAD relaxed them, and then, with every mass set to 25 u, melted the middle of the stack at 5000 K, held it at 3200 K for 4.5 ps, cooled it to 1400 K in 9 ps and then to 100 K, and relaxed it. r²SCAN in our DFT code at 500 eV (PAW, Γ point, dipole correction) then relaxed it for up to 12 steps, towards 0.12 eV/Å. Atoms tagged 0 stayed where the potentials put them, and those tagged 2 moved as one body. The undoped stacks' and crystalline oxides' values were calculated beforehand in our DFT code, with the same PAW files. A threshold shift is the vacuum step of a blank, which is the same stack with a layer of HfO₂, less this stack's. The learned potential is poor for open 4f shells, so it melted Y in place of Ho, and only the DFT relaxation tells the two apart. There Ho is trivalent, with its 4f electrons held in the core, so their levels are left out of the gap.", "check_against_measurements": "This method missed its check: for six elements, differences between mean shifts were 0.32 V off, where 0.25 was allowed and predicting no change gives 0.44. That supports a large change's direction, and not its size. The other quantities are unchecked. No measured shift was compared for Ho.", "limits": "There is no silicon channel, gate metal or fixed charge, and the layer was put at the interface by hand. The potentials have no explicit long-range electrostatics. PET-MAD's energies favour large dipoles more than r²SCAN's do, so it probably exaggerates differences between layers. The slab's free faces can set its gap. The melt's height is fixed by an assumed volume for each oxide, which the added thickness mostly repeats.", "note": "This is one small glass. Its step scatters from glass to glass by 0.6 to 1.2 V, depending on the layer, so only the mean of many is a prediction. A state's shares are as our DFT code divides it among the atoms, and another division would give other shares.", "caution": "Some of these results are doubtful; see the notes after them.", "zero_of_the_shifts": "The blank only adds HfO₂ to HfO₂, which should shift nothing, yet its vacuum step lies 0.26 ± 0.05 V from that of the stack with no layer, for an unknown cause. So the zero of these shifts is unsure by about that much, and those from the blank were mostly more negative than the measured ones.", "threshold_shift_of_all_cells_V": {"mean": -0.288, "standard_error": 0.065, "cells": 128, "mean_from_the_stack_with_no_layer": -0.023}, "r2SCAN": {"vacuum_step_hafnia_less_silica_eV": -1.187, "slab_gap_eV": 4.333, "highest_filled_state_shares": {"Si": 0.0, "O": 0.94, "Hf": 0.05, "Ho": 0.01}, "lowest_empty_state_shares": {"Si": 0.0, "O": 0.4, "Hf": 0.6, "Ho": 0.0}, "threshold_shift_V": -0.905, "largest_force_left_eV_per_angstrom": 0.358, "dopants": {"Ho": {"effective_coordination_number": 5.63, "oxygen_bond_angstrom": 2.261, "share_of_its_oxygens_on_Si": 0.44, "share_of_its_oxygens_on_Hf": 0.62}}, "Si_O_Si_bridges": 42, "oxygens_on_one_Si": 12, "O_O_bonds": 0}, "structure_from_the_learned_potentials": {"cell_angstrom": [10.5, 10.5, 29.0], "elements": "Si O Si Si Si O O O O Si O O Si O O O O O Si O O Si O O Si Si O Si O Si O O O O Si O O Si O Si O O O Si Si O Si Si Si O Si O O O Si O O O O O O O O Si O O O O O Si O O O Hf Hf Hf Hf Hf Hf O Hf O Hf O O O O O Hf Hf O O O O Hf O O O Hf O O O O O Hf O O O O Hf Hf Hf Hf O O O O O O O O Hf O Hf O O O Hf O O O O Hf O O O O Hf O Hf O O Hf O Ho Ho Ho Ho O O Ho Ho O O O Ho Ho O O O O O O O", "tags": "11110110001110111110001100100110001001000111100100111100011001000011011112122121111121212221122221111212121121221211221111211221112211222222122211111111111111111111", "positions_angstrom": [[8.157, 9.132, 11.78], [9.366, 10.216, 12.029], [5.566, 6.446, 11.028], [2.314, 7.355, 9.44], [8.864, 7.868, 6.286], [0.543, 4.615, 11.991], [1.725, 6.206, 10.427], [5.533, 2.681, 6.623], [7.373, 4.471, 5.983], [2.384, 2.802, 8.839], [0.112, 8.083, 14.466], [9.228, 3.753, 10.219], [1.551, 2.026, 15.227], [10.433, 10.126, 8.514], [4.559, 9.882, 10.21], [8.827, 1.128, 9.788], [8.514, 8.562, 10.288], [3.317, 1.73, 9.635], [7.81, 7.458, 9.332], [9.747, 3.645, 5.335], [7.304, 3.575, 8.428], [9.928, 2.061, 5.715], [6.055, 5.962, 12.476], [1.918, 6.645, 13.134], [4.35, 5.27, 8.743], [6.373, 3.944, 7.134], [2.382, 8.663, 10.396], [0.784, 9.171, 7.502], [3.167, 4.187, 8.624], [1.889, 5.547, 11.919], [8.097, 7.964, 12.858], [6.188, 0.344, 5.605], [8.029, 0.079, 7.45], [1.421, 7.861, 8.188], [0.136, 3.469, 10.944], [2.064, 2.247, 7.376], [4.922, 0.519, 7.957], [6.384, 1.15, 11.933], [10.311, 8.581, 6.365], [8.949, 4.845, 6.116], [3.718, 6.763, 8.823], [3.161, 4.608, 12.109], [6.791, 10.05, 11.89], [8.549, 4.499, 8.984], [4.666, 0.828, 9.536], [1.906, 10.106, 6.819], [2.13, 1.106, 6.242], [9.162, 1.181, 11.377], [5.07, 1.144, 6.457], [5.334, 5.141, 7.475], [3.709, 9.01, 11.251], [1.532, 0.424, 15.495], [5.812, 1.563, 10.448], [8.232, 5.933, 9.628], [7.746, 10.481, 5.844], [3.649, 1.097, 5.659], [9.071, 6.394, 5.611], [5.153, 5.131, 10.149], [5.487, 1.72, 13.138], [9.815, 1.931, 7.344], [0.899, 1.515, 5.244], [3.569, 9.646, 12.69], [9.45, 4.824, 7.673], [9.256, 0.728, 8.283], [8.181, 7.773, 7.771], [7.981, 8.925, 5.405], [0.157, 2.634, 14.647], [7.882, 1.876, 12.174], [8.751, 1.072, 5.127], [1.55, 7.348, 14.58], [6.302, 7.438, 9.939], [1.125, 3.154, 9.731], [1.684, 2.893, 16.634], [7.014, 9.052, 23.444], [8.582, 2.167, 18.55], [8.764, 6.467, 22.345], [5.261, 1.216, 22.342], [5.263, 1.969, 17.945], [5.262, 6.465, 22.346], [6.7, 3.114, 18.964], [7.093, 4.903, 19.724], [7.102, 0.803, 18.04], [6.862, 9.96, 19.706], [8.957, 3.111, 16.8], [1.761, 10.346, 23.813], [8.763, 0.962, 20.217], [0.017, 5.059, 21.866], [1.898, 8.993, 19.432], [0.013, 9.054, 23.445], [1.762, 6.466, 22.349], [0.009, 10.308, 21.86], [1.763, 0.964, 20.242], [8.317, 0.51, 15.412], [3.51, 10.303, 21.858], [0.013, 3.802, 23.446], [7.014, 2.329, 22.054], [1.76, 2.652, 23.87], [5.253, 5.673, 20.212], [5.291, 5.391, 16.637], [1.79, 6.254, 20.091], [1.461, 3.79, 19.442], [8.764, 7.903, 23.872], [4.372, 7.505, 11.543], [5.262, 10.344, 23.815], [3.439, 4.976, 19.666], [0.014, 7.584, 22.054], [10.47, 8.83, 17.746], [5.3, 0.96, 20.093], [8.76, 10.345, 23.819], [3.599, 10.048, 19.83], [8.764, 1.216, 22.344], [3.513, 9.052, 23.443], [10.474, 5.09, 19.808], [1.762, 7.906, 23.873], [5.15, 8.886, 19.942], [5.512, 3.468, 16.522], [7.014, 10.302, 21.859], [3.512, 7.578, 22.057], [8.742, 9.0, 19.752], [8.704, 6.248, 20.177], [9.013, 3.753, 19.695], [6.753, 9.902, 16.211], [0.012, 2.336, 22.052], [8.217, 6.886, 14.514], [2.822, 8.277, 15.026], [7.014, 7.579, 22.055], [8.76, 5.094, 23.816], [1.953, 2.078, 18.53], [6.94, 5.816, 17.955], [10.396, 5.95, 17.986], [5.263, 2.652, 23.869], [3.509, 5.051, 21.863], [0.003, 10.053, 19.606], [3.815, 3.2, 18.814], [7.01, 5.053, 21.861], [3.512, 2.329, 22.055], [5.26, 5.093, 23.819], [3.511, 3.8, 23.446], [8.764, 2.653, 23.872], [1.76, 1.218, 22.341], [4.172, 5.365, 14.933], [5.263, 7.903, 23.869], [7.013, 3.8, 23.444], [1.762, 5.095, 23.825], [8.512, 2.595, 14.767], [4.731, 7.256, 13.897], [3.765, 10.464, 14.671], [1.718, 7.325, 17.924], [6.445, 6.436, 15.259], [1.4, 6.29, 15.815], [0.116, 4.565, 16.162], [8.517, 7.524, 18.135], [2.9, 2.208, 14.354], [9.032, 5.086, 14.744], [3.668, 5.967, 17.901], [4.312, 3.658, 13.575], [10.153, 9.751, 15.768], [0.015, 1.121, 18.259], [8.38, 8.274, 15.937], [6.768, 8.845, 17.92], [3.46, 0.738, 18.156], [10.436, 2.08, 11.756], [5.235, 0.751, 16.247], [5.576, 9.067, 14.839]]}, "structure_after_r2SCAN": {"cell_angstrom": [10.5, 10.5, 29.0], "elements": "Si O Si Si Si O O O O Si O O Si O O O O O Si O O Si O O Si Si O Si O Si O O O O Si O O Si O Si O O O Si Si O Si Si Si O Si O O O Si O O O O O O O O Si O O O O O Si O O O Hf Hf Hf Hf Hf Hf O Hf O Hf O O O O O Hf Hf O O O O Hf O O O Hf O O O O O Hf O O O O Hf Hf Hf Hf O O O O O O O O Hf O Hf O O O Hf O O O O Hf O O O O Hf O Hf O O Hf O Ho Ho Ho Ho O O Ho Ho O O O Ho Ho O O O O O O O", "tags": "11110110001110111110001100100110001001000111100100111100011001000011011112122121111121212221122221111212121121221211221111211221112211222222122211111111111111111111", "positions_angstrom": [[8.114, 9.139, 11.717], [9.347, 10.179, 12.036], [5.545, 6.547, 10.965], [2.288, 7.297, 9.416], [8.864, 7.868, 6.286], [0.56, 4.508, 11.976], [1.728, 6.075, 10.33], [5.533, 2.681, 6.623], [7.373, 4.471, 5.983], [2.384, 2.802, 8.839], [-0.083, 8.029, 13.972], [9.213, 3.76, 10.221], [0.934, 1.713, 14.841], [10.433, 10.126, 8.514], [4.445, 9.923, 10.287], [8.804, 1.105, 9.77], [8.521, 8.605, 10.223], [3.269, 1.714, 9.644], [7.809, 7.48, 9.318], [9.747, 3.645, 5.335], [7.304, 3.575, 8.428], [9.928, 2.061, 5.715], [6.074, 6.088, 12.424], [1.902, 6.603, 12.936], [4.35, 5.27, 8.743], [6.373, 3.944, 7.134], [2.292, 8.593, 10.374], [0.784, 9.171, 7.502], [3.167, 4.187, 8.624], [1.917, 5.401, 11.81], [7.953, 7.939, 12.706], [6.188, 0.344, 5.605], [8.029, 0.079, 7.45], [1.421, 7.861, 8.188], [0.128, 3.41, 10.888], [2.064, 2.247, 7.376], [4.922, 0.519, 7.957], [6.434, 1.221, 11.803], [10.311, 8.581, 6.365], [8.949, 4.845, 6.116], [3.718, 6.763, 8.823], [3.213, 4.524, 12.096], [6.78, 10.12, 11.786], [8.539, 4.508, 8.984], [4.615, 0.818, 9.526], [1.906, 10.106, 6.819], [2.13, 1.106, 6.242], [9.224, 1.122, 11.336], [5.07, 1.144, 6.457], [5.334, 5.141, 7.475], [3.56, 9.008, 11.268], [0.916, 0.139, 15.235], [5.774, 1.599, 10.368], [8.181, 5.94, 9.626], [7.746, 10.481, 5.844], [3.649, 1.097, 5.659], [9.071, 6.394, 5.611], [5.176, 5.189, 10.143], [5.714, 1.898, 13.089], [9.815, 1.931, 7.344], [0.899, 1.515, 5.244], [3.213, 9.583, 12.681], [9.45, 4.824, 7.673], [9.256, 0.728, 8.283], [8.181, 7.773, 7.771], [7.981, 8.925, 5.405], [-0.461, 2.296, 14.252], [7.945, 1.891, 12.042], [8.751, 1.072, 5.127], [1.158, 7.126, 14.322], [6.283, 7.527, 9.889], [1.097, 3.2, 9.65], [1.061, 2.618, 16.23], [6.461, 8.568, 22.962], [8.059, 1.737, 18.092], [8.211, 5.984, 21.863], [4.709, 0.732, 21.86], [4.737, 1.548, 17.506], [4.709, 5.981, 21.864], [6.155, 2.7, 18.456], [6.585, 4.452, 19.282], [6.586, 0.362, 17.6], [6.34, 9.504, 19.23], [8.389, 2.789, 16.42], [1.208, 9.863, 23.331], [8.211, 0.495, 19.748], [-0.536, 4.575, 21.384], [1.361, 8.539, 18.959], [-0.54, 8.57, 22.963], [1.209, 5.982, 21.867], [-0.543, 9.824, 21.378], [1.241, 0.509, 19.743], [7.812, 0.16, 15.002], [2.958, 9.819, 21.376], [-0.54, 3.318, 22.964], [6.461, 1.845, 21.572], [1.208, 2.168, 23.388], [4.704, 5.172, 19.726], [4.74, 4.996, 16.393], [1.217, 5.798, 19.636], [0.93, 3.305, 19.055], [8.211, 7.419, 23.39], [4.311, 7.527, 11.502], [4.709, 9.86, 23.333], [2.848, 4.51, 19.228], [-0.539, 7.101, 21.572], [9.923, 8.411, 17.291], [4.728, 0.534, 19.584], [8.208, 9.861, 23.337], [3.046, 9.612, 19.328], [8.211, 0.733, 21.862], [2.96, 8.568, 22.961], [9.935, 4.632, 19.332], [1.21, 7.422, 23.391], [4.601, 8.462, 19.445], [4.98, 3.077, 15.957], [6.462, 9.818, 21.377], [2.959, 7.094, 21.575], [8.21, 8.534, 19.287], [8.185, 5.796, 19.712], [8.466, 3.287, 19.274], [6.298, 9.498, 15.79], [-0.54, 1.852, 21.57], [7.458, 6.459, 14.012], [2.364, 7.903, 15.141], [6.461, 7.095, 21.573], [8.207, 4.61, 23.334], [1.388, 1.651, 18.033], [6.459, 5.404, 17.558], [9.861, 5.52, 17.521], [4.71, 2.168, 23.387], [2.956, 4.567, 21.381], [-0.54, 9.593, 19.118], [3.26, 2.781, 18.272], [6.458, 4.569, 21.379], [2.959, 1.845, 21.573], [4.708, 4.61, 23.337], [2.959, 3.317, 22.964], [8.212, 2.169, 23.39], [1.207, 0.734, 21.859], [3.565, 5.026, 14.777], [4.71, 7.42, 23.387], [6.46, 3.316, 22.962], [1.21, 4.611, 23.343], [7.775, 2.273, 14.422], [4.154, 6.876, 13.755], [3.112, 10.02, 14.754], [1.188, 6.898, 17.449], [5.816, 6.092, 15.06], [0.745, 5.938, 15.334], [-0.522, 4.207, 15.669], [8.013, 7.083, 17.649], [2.368, 1.822, 14.072], [8.366, 4.732, 14.31], [3.069, 5.574, 17.54], [3.936, 3.203, 13.714], [9.599, 9.386, 15.335], [-0.544, 0.693, 17.794], [7.876, 7.846, 15.466], [6.273, 8.401, 17.47], [2.897, 0.285, 17.589], [10.542, 1.969, 11.598], [4.806, 0.421, 15.798], [5.002, 8.658, 14.59]]}, "notes_on_the_results": {"known_limit": "Where our DFT code holds a lanthanide's 4f shell in the core, it uses pslibrary's PAW files with an added f projector. That projector was set by agreement with VASP, so a repeat in VASP isn't wholly independent. "}, "run_times": ["melt and quench of 2 cells with the learned potential PET-MAD, 64 runs (164 atoms): 2,412 to 5,199 s each on 4 vCPUs (AMD EPYC, Intel Xeon).", "r²SCAN relaxation in our DFT code, 128 runs (164 atoms): 117 to 1,041 s each on 16 vCPUs (AMD EPYC, Intel Xeon).", "HSE06 single point in our DFT code, 4 runs (164 atoms): 493 to 879 s each on 16 vCPUs (AMD EPYC, Intel Xeon)."]}